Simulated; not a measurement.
{"formula": "Cs2RaAm2O7", "space_group": "I4/mmm", "property": "electric field gradients and quadrupole couplings", "method": {"name": "r²SCAN", "program": "dft", "known_error": "In our tests on 74 crystals, none a known magnet or with a U, 83 quadrupole couplings lay typically 10% from the measured ones, but small ones can be far off, and in four salts with nearly degenerate d orbitals Fe's Mössbauer splittings were mostly 1.6 to 3 times too large."}, "notes": ["The gradients are for atoms at rest. Vzz is the tensor's principal value of largest size. A coupling is the size of eQVzz/h, for the isotope's tabulated quadrupole moment Q (Stone, IAEA, INDC(NDS)-0833, 2021). A site's number counts its element's sites in the structure's order.", "Spin–orbit coupling is left out, which can move the gradients at and beside Am. In our tests it moved some heavy elements' by next to nothing, and Bi's in Bi₂Se₃ by over half.", "We haven't compared a gradient at Ra with measurement, so the known error doesn't cover it.", "The gradients are those of the magnetic state, whose order, uneven filling of the orbitals or slight distortion can give a site a gradient or an asymmetry that the structure's symmetry forbids. Where it makes a site's atoms differ, the largest is given. An NQR line leaves out the hyperfine field of that order, which would split it.", "The remaining notes are on the crystal's structure and ground state.", "Nearly all the compounds of Am and Ra from which the hull is built are copies of like elements' compounds, so a missing competing phase is likelier than usual.", "A partly filled 5f shell has several states in r²SCAN, and a calculation can end in one that is up to 0.1 eV per atom above the lowest, with another gap and another ranking of the magnetic orders. In our tests against measurement, r²SCAN bound trivalent americium too weakly, by about 0.8 eV for each Am atom, and tetravalent by 0.4. So it can make americium divalent where it really isn't.", "r²SCAN puts the filled 5f levels of americium too high and the empty ones too low, so the real gap may be much wider than r²SCAN's, as it was by 1.5 to 2 eV in our tests of three dioxides.", "With spin–orbit coupling a gap in r²SCAN is usually too narrow, so it needn't be nearer the real one than the gap without.", "r²SCAN can choose the wrong magnetic order, or give one to a crystal that really has none."], "caution": "The crystal's structure or ground state is in some doubt; see the notes after the results.", "values": {"sites": {"Cs": {"Vzz_1e21_V_per_m2": 2.45, "asymmetry": 0.0, "isotope": "133Cs", "quadrupole_coupling_size_MHz": 0.203, "highest_NQR_line_MHz": 0.044}, "Ra": {"Vzz_1e21_V_per_m2": -6.1, "asymmetry": 0.0}, "Am": {"Vzz_1e21_V_per_m2": null}, "O1": {"Vzz_1e21_V_per_m2": 6.99, "asymmetry": 0.0, "Vzz_axis": "along c (towards a neighbouring Am)", "isotope": "17O", "quadrupole_coupling_size_MHz": 4.33, "highest_NQR_line_MHz": 1.3}, "O2": {"Vzz_1e21_V_per_m2": 5.67, "asymmetry": 0.0, "Vzz_axis": "along c (towards a neighbouring Am)", "isotope": "17O", "quadrupole_coupling_size_MHz": 3.51, "highest_NQR_line_MHz": 1.05}, "O3": {"Vzz_1e21_V_per_m2": 5.39, "asymmetry": 0.14, "Vzz_axis": "at right angles to c (towards a neighbouring Am)", "isotope": "17O", "quadrupole_coupling_size_MHz": 3.34, "highest_NQR_line_MHz": 0.997}}}, "structure": {"cell": {"a": 4.377, "c": 23.591}, "sites": [["Cs", "4e", 0, 0, 0.1913], ["Ra", "2a", 0, 0, 0], ["Am", "4e", 0, 0, 0.4081], ["O", "2b", 0, 0, 0.5], ["O", "4e", 0, 0, 0.3252], ["O", "8g", 0, 0.5, 0.0862]], "relaxed_in": "r²SCAN", "starting_structure": "a guess, made by putting other elements into another crystal's structure, with its cell estimated from like compounds, by learned potentials and a fit to DFT's volumes"}, "ground_state": {"method": "r²SCAN", "program": "dft", "energy_above_hull_meV_per_atom": 0, "magnetic_order": "antiferromagnetic"}, "notes_on_the_results": {"notes": ["In 10²¹ V/m², Vzz comes out as +17.0 (asymmetry 0.00) at Am. That isn't given as a value, since the f shell may be partly filled, and this calculation can't be relied on for which of its orbitals are filled.", "By Löwdin's projections, O1's p orbital along the axis of Vzz holds 1.45 electrons, and the two across it 1.66 each on average; O2's p orbital along the axis of Vzz holds 1.44 electrons, and the two across it 1.62 each on average; O3's p orbital along the axis of Vzz holds 1.48 electrons, and the two across it 1.66 each on average. These counts move charge from anions to cations, so they compare only between sites with like neighbours, and to about 0.03 electron. In our tests such counts followed large changes of a gradient, but not always those of about 10%.", "The remaining notes are on the crystal's structure and ground state.", "The ground state's moments on americium are the spins alone, without the orbital moments that spin–orbit coupling brings. The real moments on americium, and their order, may be quite different, or they may vanish."]}, "run_times": {"this_property": ["r²SCAN single point with electric field gradients (24 atoms, 100 k-points, spin-polarised): 60 s on 16 vCPUs (Intel Xeon).", "r²SCAN single point (24 atoms, 100 k-points, spin-polarised): 1.9 min on 16 vCPUs (Intel Xeon).", "Together these used 47 vCPU-minutes."]}}